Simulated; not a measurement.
{"material": "amorphous Si₁O₀.₄₄N₁.₀₄ on 4H-SiC", "family": "amorphous insulators on GaN and silicon carbide", "design": {"channel": "4H-SiC", "host": "Si", "guest": "Si", "share": 0.4, "nitrogen": 0.7}, "what": "one cell of amorphous Si₁O₀.₄₄N₁.₀₄", "formula": "N54O23Si52", "method": "Quenched from the melt with the learned potential PET-MAD, which also gave the vibrations, and relaxed with its cell in r²SCAN (our DFT code). The gap with vibrations is from one snapshot, so its difference from the gap at rest is noisy. A gap is at Γ. It passes over one filled level for every 20 anions, and up to as many empty ones that are spread over fewer than ten atoms. The optical permittivity is from r²SCAN in VASP.", "check_against_measurements": {"summary": "Barriers for holes were compared with 18 photoemission values from three groups, mostly of simple oxides on GaN. A change of insulator within one group's values was 0.63 eV off, against 1.03 eV for predicting no change, but among the metal oxides alone it was hardly better than predicting no change. Barriers for electrons failed the same check (1.6 eV off, no better than no change), and oxynitrides, the interface's own dipole and the other properties are unchecked.", "properties": {"barrier for holes": {"bar": "missed, with an error in a change of 0.63 eV, where 0.5 was allowed and predicting no change gives 1.03", "least_change_taken_as_resolved": "0.65 eV"}}, "failed": {"barrier for electrons": "an error in a change of 1.63 eV, against a bar of 0.50 and 1.60 for predicting no change"}}, "known_limit": "Against 12 measured cases on GaN and SiC, ten of this method's conduction edges were within about 0.8 eV, as often high as low. MgO's was about 3 eV too low, and that of an oxide of Al and Ti 1.5 eV too high. So a change in the barrier for electrons between insulators was no better than predicting none.", "caveats": ["By our own rule, a cell is partly crystallised if its cations' strongest Bragg peak is over half a perfect crystal's. Glassy ones have 0.15 to 0.4 of it, and some lie between.", "The hybrid's gaps of these glasses can miss those of real films by about 2 eV either way. Silica's is 9.9 eV against a measured 8.9 (Afanas'ev and Stesmans, 2000), and MgO's barriers on GaN are 2.3 eV for holes and 0.1 for electrons, against a measured 1.2 and 2.8 (Supardan and colleagues, 2019)."], "quench_ps": 13.8, "partly_crystallised": false, "density_g_cm3": 2.63, "optical_permittivity_zz": 3.276, "gap_ev": {"r2scan": 3.975, "hse06": 4.873, "dielectric_dependent_pbe0": 6.12, "dielectric_dependent_pbe0_with_vibrations": 5.939}, "cations": {"Si": {"anions_around": 3.942, "median_bond_angstrom": 1.724}}, "largest_force_left_ev_angstrom": 0.023, "structure_from_learned_potential": {"lattice_angstrom": [[11.78, 0.0, 0.0], [0.0, 11.78, 0.0], [0.0, 0.0, 11.78]], "sites_fractional": [["O", 0.3407, 0.4412, 0.7303], ["N", 0.45, 0.2452, 0.3535], ["N", 0.1281, 0.8952, 0.3305], ["N", 0.9793, 0.4987, 0.728], ["Si", 0.8583, 0.6453, 0.4274], ["N", 0.3496, 0.3603, 0.9671], ["N", 0.4537, 0.8517, 0.5896], ["O", 0.9146, 0.9028, 0.1628], ["N", 0.4261, 0.0591, 0.7571], ["Si", 0.2978, 0.5, 0.6109], ["Si", 0.1162, 0.3032, 0.445], ["Si", 0.4175, 0.6451, 0.2362], ["Si", 0.0261, 0.4042, 0.8186], ["Si", 0.4773, 0.8677, 0.4384], ["Si", 0.0264, 0.4778, 0.5963], ["Si", 0.6541, 0.7452, 0.5223], ["N", 0.8014, 0.5472, 0.3319], ["N", 0.31, 0.9278, 0.1735], ["Si", 0.8154, 0.1044, 0.6247], ["Si", 0.7222, 0.8302, 0.3162], ["N", 0.0131, 0.8958, 0.8189], ["O", 0.0357, 0.7409, 0.216], ["N", 0.5138, 0.3467, 0.1445], ["N", 0.9966, 0.3478, 0.1842], ["Si", 0.6477, 0.0049, 0.5113], ["Si", 0.6189, 0.1092, 0.0646], ["O", 0.8151, 0.8101, 0.9854], ["O", 0.87, 0.3268, 0.3855], ["N", 0.7416, 0.025, 0.0727], ["N", 0.1321, 0.0738, 0.1947], ["N", 0.5595, 0.6406, 0.5831], ["Si", 0.5005, 0.1612, 0.6694], ["N", 0.7026, 0.2278, 0.062], ["N", 0.5833, 0.4495, 0.9769], ["Si", 0.9616, 0.2446, 0.6625], ["Si", 0.052, 0.7707, 0.8636], ["N", 0.8079, 0.2453, 0.6613], ["N", 0.8029, 0.9955, 0.7272], ["N", 0.5937, 0.058, 0.6317], ["O", 0.5772, 0.2634, 0.7211], ["Si", 0.606, 0.726, 0.1027], ["Si", 0.0055, 0.3167, 0.0407], ["N", 0.477, 0.7575, 0.1518], ["N", 0.6098, 0.7386, 0.959], ["N", 0.4284, 0.9067, 0.9584], ["O", 0.9959, 0.2707, 0.7922], ["Si", 0.7998, 0.8947, 0.0904], ["N", 0.4125, 0.7309, 0.7994], ["Si", 0.9087, 0.5567, 0.9717], ["N", 0.1284, 0.5508, 0.1343], ["N", 0.009, 0.6751, 0.9641], ["O", 0.5364, 0.1049, 0.9563], ["Si", 0.686, 0.4749, 0.8722], ["O", 0.3158, 0.07, 0.3477], ["Si", 0.4223, 0.0468, 0.9022], ["N", 0.1407, 0.2465, 0.023], ["O", 0.28, 0.5623, 0.899], ["Si", 0.288, 0.2358, 0.0168], ["N", 0.9708, 0.425, 0.9545], ["N", 0.7631, 0.6552, 0.5364], ["Si", 0.4621, 0.232, 0.211], ["Si", 0.747, 0.7227, 0.8967], ["O", 0.5436, 0.1188, 0.1818], ["O", 0.1643, 0.5042, 0.5888], ["N", 0.3951, 0.4394, 0.5157], ["N", 0.0298, 0.3285, 0.5646], ["Si", 0.2897, 0.6968, 0.8764], ["Si", 0.9453, 0.988, 0.7423], ["O", 0.1748, 0.74, 0.8108], ["N", 0.6898, 0.8745, 0.5728], ["Si", 0.6863, 0.5462, 0.6014], ["Si", 0.4491, 0.4382, 0.0499], ["N", 0.9494, 0.9826, 0.3619], ["O", 0.1616, 0.386, 0.8378], ["N", 0.8558, 0.7734, 0.3516], ["Si", 0.0939, 0.4464, 0.2324], ["Si", 0.6448, 0.3581, 0.0812], ["O", 0.311, 0.1208, 0.9405], ["Si", 0.4361, 0.7175, 0.6524], ["Si", 0.8148, 0.1492, 0.1102], ["Si", 0.2832, 0.0662, 0.2101], ["N", 0.9426, 0.5352, 0.4869], ["O", 0.2448, 0.2734, 0.4789], ["N", 0.6707, 0.4723, 0.7237], ["N", 0.1294, 0.419, 0.3595], ["Si", 0.7773, 0.5442, 0.1926], ["N", 0.346, 0.6341, 0.5801], ["N", 0.9437, 0.1763, 0.0453], ["Si", 0.3721, 0.8392, 0.0774], ["Si", 0.9784, 0.8525, 0.2874], ["N", 0.526, 0.0038, 0.4232], ["Si", 0.505, 0.9554, 0.687], ["Si", 0.9464, 0.2567, 0.2958], ["O", 0.7473, 0.4166, 0.152], ["N", 0.3805, 0.5447, 0.1247], ["O", 0.7018, 0.8184, 0.1702], ["Si", 0.2571, 0.6245, 0.116], ["N", 0.8941, 0.5821, 0.1163], ["Si", 0.72, 0.874, 0.7187], ["N", 0.9682, 0.0965, 0.6471], ["N", 0.2788, 0.7375, 0.017], ["N", 0.4245, 0.1883, 0.5505], ["O", 0.3568, 0.8426, 0.3838], ["O", 0.721, 0.4382, 0.5165], ["N", 0.2779, 0.7009, 0.2394], ["N", 0.5859, 0.886, 0.7826], ["N", 0.6039, 0.7912, 0.392], ["Si", 0.2853, 0.4329, 0.8558], ["Si", 0.8274, 0.0547, 0.3562], ["Si", 0.3795, 0.3049, 0.4717], ["N", 0.774, 0.7548, 0.7653], ["Si", 0.0185, 0.6522, 0.1165], ["N", 0.4746, 0.5958, 0.3506], ["N", 0.055, 0.1877, 0.3721], ["O", 0.6619, 0.6136, 0.1557], ["O", 0.7294, 0.9673, 0.3123], ["O", 0.743, 0.3456, 0.8629], ["N", 0.7792, 0.579, 0.9159], ["N", 0.7682, 0.0833, 0.4874], ["N", 0.3343, 0.19, 0.1493], ["Si", 0.257, 0.838, 0.2857], ["Si", 0.5121, 0.812, 0.8788], ["N", 0.8479, 0.1576, 0.2523], ["Si", 0.4455, 0.5732, 0.4819], ["Si", 0.8335, 0.4477, 0.4324], ["Si", 0.4322, 0.1148, 0.4205], ["Si", 0.0762, 0.0404, 0.3342], ["Si", 0.0754, 0.1361, 0.085], ["Si", 0.7042, 0.3235, 0.7294]]}, "structure_after_r2scan": {"lattice_angstrom": [[11.772, 0.118, 0.132], [0.118, 11.781, 0.168], [0.132, 0.168, 11.774]], "sites_fractional": [["O", 0.3399, 0.4471, 0.7325], ["N", 0.4451, 0.2454, 0.3532], ["N", 0.126, 0.8889, 0.3312], ["N", 0.9771, 0.4968, 0.7246], ["Si", 0.8568, 0.6429, 0.4239], ["N", 0.3496, 0.3629, 0.9694], ["N", 0.4523, 0.853, 0.591], ["O", 0.9144, 0.9054, 0.159], ["N", 0.429, 0.0609, 0.7601], ["Si", 0.2953, 0.5026, 0.6114], ["Si", 0.1146, 0.298, 0.4441], ["Si", 0.4194, 0.6421, 0.2373], ["Si", 0.0259, 0.4021, 0.8163], ["Si", 0.4761, 0.8697, 0.4391], ["Si", 0.0258, 0.4762, 0.5929], ["Si", 0.6534, 0.7466, 0.5218], ["N", 0.8011, 0.5457, 0.3318], ["N", 0.3119, 0.9268, 0.1771], ["Si", 0.8143, 0.1073, 0.621], ["Si", 0.7214, 0.8321, 0.3151], ["N", 0.0117, 0.8984, 0.82], ["O", 0.0354, 0.7422, 0.2074], ["N", 0.5118, 0.3459, 0.1445], ["N", 0.9964, 0.3475, 0.184], ["Si", 0.6479, 0.006, 0.5079], ["Si", 0.6209, 0.112, 0.0644], ["O", 0.8154, 0.8096, 0.9857], ["O", 0.8694, 0.3237, 0.3876], ["N", 0.7452, 0.0283, 0.0706], ["N", 0.1343, 0.0725, 0.1962], ["N", 0.5582, 0.6413, 0.5838], ["Si", 0.5017, 0.1623, 0.6697], ["N", 0.7027, 0.2304, 0.0626], ["N", 0.584, 0.4533, 0.9783], ["Si", 0.9604, 0.2449, 0.6633], ["Si", 0.0524, 0.7711, 0.8609], ["N", 0.8068, 0.2463, 0.662], ["N", 0.8025, 0.9935, 0.7206], ["N", 0.5927, 0.0578, 0.6285], ["O", 0.5765, 0.2632, 0.7213], ["Si", 0.6076, 0.7294, 0.1037], ["Si", 0.008, 0.3156, 0.0417], ["N", 0.4768, 0.7565, 0.1519], ["N", 0.6125, 0.7407, 0.9597], ["N", 0.4289, 0.9059, 0.9575], ["O", 0.9978, 0.2691, 0.791], ["Si", 0.8013, 0.8962, 0.0873], ["N", 0.4143, 0.7293, 0.8023], ["Si", 0.9099, 0.5552, 0.9708], ["N", 0.1293, 0.5516, 0.1347], ["N", 0.0086, 0.6733, 0.9609], ["O", 0.5394, 0.1028, 0.9576], ["Si", 0.6883, 0.4755, 0.8725], ["O", 0.3148, 0.0684, 0.3514], ["Si", 0.426, 0.0469, 0.9048], ["N", 0.1431, 0.2451, 0.0233], ["O", 0.2766, 0.5641, 0.904], ["Si", 0.29, 0.2368, 0.0195], ["N", 0.9708, 0.423, 0.9529], ["N", 0.7623, 0.6545, 0.5355], ["Si", 0.4603, 0.2307, 0.2115], ["Si", 0.75, 0.7236, 0.8971], ["O", 0.5444, 0.1184, 0.1828], ["O", 0.1631, 0.505, 0.586], ["N", 0.3913, 0.4408, 0.5146], ["N", 0.0292, 0.3283, 0.5635], ["Si", 0.2901, 0.6986, 0.8805], ["Si", 0.9443, 0.988, 0.7384], ["O", 0.1782, 0.7432, 0.8104], ["N", 0.6907, 0.874, 0.5695], ["Si", 0.6849, 0.5462, 0.6008], ["Si", 0.4483, 0.4395, 0.0499], ["N", 0.9471, 0.9791, 0.3574], ["O", 0.1617, 0.388, 0.8383], ["N", 0.8552, 0.7721, 0.3477], ["Si", 0.0919, 0.4442, 0.23], ["Si", 0.6443, 0.3606, 0.084], ["O", 0.3156, 0.1228, 0.9449], ["Si", 0.4347, 0.7171, 0.6537], ["Si", 0.8166, 0.1508, 0.1089], ["Si", 0.2845, 0.065, 0.2137], ["N", 0.9422, 0.5325, 0.483], ["O", 0.2432, 0.2718, 0.4814], ["N", 0.6697, 0.474, 0.7254], ["N", 0.127, 0.414, 0.3567], ["Si", 0.7772, 0.542, 0.1934], ["N", 0.3458, 0.6359, 0.582], ["N", 0.9471, 0.1761, 0.0443], ["Si", 0.3718, 0.8387, 0.0788], ["Si", 0.9777, 0.8511, 0.2833], ["N", 0.5242, 0.0057, 0.424], ["Si", 0.5032, 0.9555, 0.6857], ["Si", 0.9465, 0.2549, 0.2959], ["O", 0.7443, 0.4161, 0.1555], ["N", 0.3806, 0.545, 0.1275], ["O", 0.7002, 0.8235, 0.1698], ["Si", 0.2566, 0.6259, 0.1208], ["N", 0.8951, 0.5791, 0.1157], ["Si", 0.7216, 0.873, 0.7145], ["N", 0.9671, 0.0989, 0.6444], ["N", 0.2783, 0.7402, 0.0198], ["N", 0.4248, 0.1905, 0.5522], ["O", 0.3573, 0.8399, 0.3865], ["O", 0.7205, 0.4374, 0.5191], ["N", 0.2788, 0.698, 0.2438], ["N", 0.5859, 0.8824, 0.778], ["N", 0.6028, 0.7926, 0.3918], ["Si", 0.2831, 0.4365, 0.8588], ["Si", 0.8261, 0.0553, 0.3544], ["Si", 0.3765, 0.3066, 0.4719], ["N", 0.7811, 0.7562, 0.7651], ["Si", 0.0172, 0.6513, 0.1126], ["N", 0.4811, 0.5968, 0.3517], ["N", 0.0539, 0.1823, 0.3745], ["O", 0.6649, 0.617, 0.1571], ["O", 0.7279, 0.9692, 0.3149], ["O", 0.743, 0.3439, 0.8628], ["N", 0.7806, 0.5778, 0.9159], ["N", 0.7675, 0.0863, 0.4851], ["N", 0.3343, 0.1898, 0.1523], ["Si", 0.2582, 0.8343, 0.2898], ["Si", 0.5127, 0.8104, 0.8781], ["N", 0.8482, 0.1599, 0.2507], ["Si", 0.446, 0.5741, 0.4829], ["Si", 0.8341, 0.445, 0.4331], ["Si", 0.4279, 0.1158, 0.4237], ["Si", 0.0748, 0.0357, 0.3342], ["Si", 0.0781, 0.1322, 0.0839], ["Si", 0.702, 0.324, 0.7312]]}, "run_times": ["r²SCAN and HSE06 on the channel's crystal in our DFT code (8 atoms): 8 s on 16 vCPUs (Intel Xeon).", "melt, quench and vibrations of the glass with PET-MAD, 6 runs (129 atoms): 2,822 to 3,154 s each on 4 vCPUs (AMD EPYC).", "r²SCAN relaxation of the glass in our DFT code, 5 runs (129 atoms): 83 to 142 s each on 16 vCPUs (AMD EPYC, Intel Xeon).", "levels of the glass in our DFT code, once with HSE06 and twice with dielectric-dependent PBE0, 5 runs (129 atoms): 141 to 441 s each on 16 vCPUs (AMD EPYC, Intel Xeon).", "r²SCAN relaxation of the glass in our DFT code, with no result: 363 s on 16 vCPUs (Intel Xeon).", "melt and quench of the insulator on the channel with PET-MAD, 10 runs (301 atoms): 1,222 to 1,950 s each on 16 vCPUs (AMD EPYC).", "r²SCAN relaxation of the stack in our DFT code, 10 runs (397 atoms): 173 to 459 s each on 16 vCPUs (Intel Xeon)."]}